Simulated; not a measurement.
{"formula": "(CH3NH3)2NaRuBr6", "space_group": "C2/m", "property": "refractive index and optical absorption", "method": {"name": "r²SCAN+rVV10 by independent particles, moved to HSE06's gap, without excitons, local fields, phonons or spin–orbit coupling", "program": "dft", "known_error": "We have no test on magnets, and in our tests on 54 other crystals with direct gaps over 1.2 eV, it missed the refractive index measured below the gap by 3% on average."}, "notes": ["The onsets share the error of HSE06's gap. In our one test on a magnet of a 4d or 5d metal HSE06's gap was about 2 eV wider than the measured one, and in 44 magnetic insulators of 3d metals it missed by 0.7 eV on average.", "Coordinates of k are in the reciprocal axes of the conventional cell.", "The remaining notes are on the crystal's structure and ground state.", "Without a U, the gap in r²SCAN+rVV10 of a compound with moments on an open d shell can be several times too narrow.", "r²SCAN+rVV10 can choose the wrong magnetic order, or give one to a crystal that really has none."], "caution": "Some of these results are doubtful; see the notes after them.", "values": {"refractive_index_at_long_wavelengths": 1.88, "electronic_permittivity": 3.55, "refractive_index_at_589_nm": 2.09, "refractive_index_at_589_nm_by_polarisation": {"along c": 1.93, "along a": 2.12, "along b": 2.22}, "birefringence_at_long_wavelengths": 0.043, "birefringence_at_589_nm": 0.296, "abbe_number": null, "onset_of_direct_absorption_at_1_per_μm_eV": 2.09, "onset_above_band_gap_eV": 0.16, "onset_of_direct_absorption_at_10_per_μm_eV": 4.31, "direct_absorption_at_589_nm_per_μm": 1.3, "efficiency_of_an_ideal_solar_cell_0.5_μm_thick_by_direct_absorption_percent": 9.5}, "structure": {"cell": {"a": 12.766, "b": 7.308, "c": 7.12, "beta": 90.57}, "sites": [["Na", "2a", 0, 0, 0], ["Ru", "2c", 0, 0, 0.5], ["C", "4i", 0.3282, 0, 0.8797], ["N", "4i", 0.3416, 0, 0.6716], ["H", "4i", 0.405, 0, 0.9465], ["H", "4i", 0.4194, 0, 0.6371], ["H", "8j", 0.1914, 0.3868, 0.39], ["H", "8j", 0.215, 0.3782, 0.0808], ["Br", "4i", 0.1618, 0, 0.2969], ["Br", "8j", 0.0784, 0.2438, 0.7091]], "relaxed_in": "r²SCAN+rVV10", "starting_structure": "a calculated one from the Open Quantum Materials Database"}, "ground_state": {"method": "r²SCAN+rVV10", "program": "dft", "energy_above_hull_meV_per_atom": 47, "magnetic_order": "ferromagnetic", "kind_of_order_is_decided_in_this_method": false}, "notes_on_the_results": {"notes": ["Every transition is moved up by 1.44 eV, which makes the least direct gap 2.02 eV, as in HSE06. The band gap in HSE06 is 1.94 eV, and without phonons nothing is absorbed between the two.", "The transition across r²SCAN+rVV10's least direct gap, at the zone-boundary point k = (1, 0, 0), is forbidden or nearly so: its Kane energy 2|p|²/m is under 0.01 eV. No transition at that point up to 3.0 eV higher has a mean Kane energy of 1 eV.", "Some polarisation reaches 1 per μm at 2.07 eV, but from 2.44 to 3.35 eV none does, and only at 3.46 eV do they all. The first polarisation lies along b and the last at 14° from c, 90° apart. In between, the strongest absorption falls back to 0.00 per μm, at 2.60 eV.", "Up to 9 eV, the mean ε₂, smoothed by 0.1 eV, has 5 peaks, of which the lowest in energy and the most prominent are 0.71 at 2.3 eV, 0.84 at 4.3 eV, 4.0 at 5.3 eV and 3.7 at 6.8 eV.", "Light of 589 nm lies above the direct gap, so the index there is the real part of a complex one, which we haven't tested and which can change fast with the wavelength. The mean index doesn't rise from 656 nm to 486, where it is 1.97 and 1.89, so it has no Abbe number.", "Sunlight (AM1.5G) offers 16.1 mA/cm² above the band gap of 1.94 eV, of which a film 500 nm thick on a mirror, with no reflection at its front, absorbs 6.4 by direct transitions. With only the radiative loss of a perfect absorber with that gap, a film's efficiency would be 9.5%. That is as uncertain as the absorption near the edge.", "The shift exceeds the gap that it corrects, so the strength of the absorption near the edge is uncertain. Where that absorption is strong, the index is uncertain too, even at long wavelengths. In a magnet one shift for all transitions is crude, and those within an ion's own shell, which colour many such crystals, are missing. Local fields would lower the index and the absorption most for light polarised perpendicular to its chains.", "A weaker band lies below the main absorption, and the onset at 1 per μm may be either's.", "The remaining notes are on the crystal's structure and ground state.", "The crystal's relaxation began in space group P-3m1 with 24 atoms in the primitive cell, and didn't keep that symmetry.", "The magnetic order is undecided, since the lowest states are too close to rank with confidence. The spins lie 7.1 Å or more apart and hardly couple, so they would be paramagnetic at all but the lowest temperatures.", "The ground state leaves out spin–orbit coupling, which is strong on Ru, and can change or remove the moments, and with them the order and any gap."]}, "run_times": {"this_property": ["HSE06 single point with band energies (24 atoms, 24 k-points, bands at 6 k-points, spin-polarised): 95 s on 16 vCPUs (Intel Xeon).", "r²SCAN+rVV10 single point with independent-particle optics (24 atoms, 120 k-points, 60-point k-mesh for the optics, 126 bands, k·p interpolation between the k-points, spin-polarised): 69 s on 16 vCPUs (Intel Xeon).", "r²SCAN+rVV10 single point with independent-particle optics (24 atoms, 120 k-points, 1 k-point for the optics, 36 empty bands, spin-polarised): 54 s on 16 vCPUs (Intel Xeon).", "Together these used 58 vCPU-minutes."]}}